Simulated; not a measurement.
{"material": "P2₁2₁2 Pd₇Se₄(100) on Fd-3m YPt₂(100)", "family": "joints between two conductors", "design": {"substrate": "YPt2", "film": "Pd7Se4", "fit": 1}, "method": "One abrupt interface between two stoichiometric slabs in vacuum, at 0 K, with the film strained to the substrate. Indices are on the axes of each space group's standard setting. Each crystal was relaxed beforehand in r²SCAN+rVV10 in VASP. The learned potential PET-MAD ranked its faces and endings, and with D3 chose the arrangement, and but for magnetic metals and some other magnets set the film's thinning and inner displacements and each slab's far face, which DFT holds as they are. r²SCAN+rVV10 in our DFT code (PAW, 480 eV, dipole correction) relaxed up to 6 Å on each side of the interface, and the same atoms of each slab alone, for up to three pairs of endings. The values are those of the pair with the highest work of separation less the cost of its two cuts, which is the potential's less what the bare slabs gain in DFT.", "check_against_measurements": {"summary": "The works were compared with published values for 30 pairs. The 6 pairs of solid elements, whose values rest on estimated surface energies, were 0.27 J/m² off (root mean square), but the 24 of a metal on a carbide, nitride or boride, mostly measured as liquid drops and then raised by 28% (the median by which the solid metals' calculated surface energies exceed their liquids' measured surface tensions), were 1.3 J/m² too high on average, and their differences hardly beat predicting none (1.15 against 1.26 J/m²). The work functions of 41 faces, nearly all of elements, were 0.31 eV off, and 0.11 eV too low on average. Works between other compounds, and the distance, are unchecked. About a fifth of the library was added after this comparison: most of its magnets, ordered alloys and semimetals, every crystal of over 24 atoms, and those with Pr, Nd or a noble gas.", "properties": {"work of separation": {"bar": "missed, with an error in a change of 1.18 J/m², against a bar of 0.45 and 1.44 for predicting no change", "least_change_taken_as_resolved": "1.45 J/m²"}, "contact potential": {"bar": "missed, with an error in a change of 0.41 eV, against a bar of 0.30 and 0.82 for predicting no change", "least_change_taken_as_resolved": "0.45 eV"}}}, "warnings": ["Nothing tests how far the two crystals would react in time, or whether this interface could be grown. Other faces, endings or oxygen contents can give very different values."], "caution": "Some of these results are doubtful; see the notes after them.", "substrate": {"formula": "YPt2", "space_group": "Fd-3m", "lattice_lengths_A": [7.633, 7.633, 7.633], "face": "(100)", "cells_in_the_ending": 1, "outer_planes_before_relaxing": "Y, Pt₂ at 1.0 Å, Y at 1.9 Å, Pt₂ at 2.9 Å", "on_the_relaxed_bare_face": "each element's outermost atom lies at a depth of 0.0 Å for Y and 0.8 Å for Pt", "bare_work_function_eV": 3.11}, "film": {"formula": "Pd7Se4", "space_group": "P2_12_12", "lattice_lengths_A": [6.988, 10.298, 5.315], "face": "(100)", "cells_in_the_ending": 1, "outer_planes_before_relaxing": "Pd, PdSe at 0.9 Å, Pd₂ at 1.4 Å, PdSe₂ at 2.2 Å", "on_the_relaxed_bare_face": "each element's outermost atom lies at a depth of 0.0 Å for Se and 0.2 Å for Pd", "note": "The lattice lengths are the unstrained crystal's, and the bare levels the strained film's.", "bare_work_function_eV": 5.11}, "fit": "1 cell of Pd₇Se₄(100) on 2 of YPt₂(100), with [001] along [011], in 58.3 Å² and 86 atoms; the film is strained by +4.8% and +1.6% in the plane and −4.6% along its normal", "values": {"work_of_separation_J_per_m2": 3.5, "shortest_distance_across_A": 2.62, "contact_potential_eV": 2.0}, "standard_errors": {}, "definitions": {"work_of_separation_J_per_m2": "The energy to part the interface into two relaxed slabs, with the film still strained.", "shortest_distance_across_A": "The shortest distance between an atom of the substrate and one of the film.", "contact_potential_eV": "The film's work function less the substrate's, on the bare faces that join."}, "search": ["the learned potential PET-MAD, with D3's dispersion, relaxed 96 placings of 9 pairs of endings, and has a work of separation of 3.59 J/m² for this one", "YPt₂ ends, before relaxing and in one cell of its face, in Y, Pt₂ at 1.0 Å, Y at 1.9 Å, Pt₂ at 2.9 Å", "Pd₇Se₄ ends, before relaxing and in one cell of its face, in Pd, PdSe at 0.9 Å, Pd₂ at 1.4 Å, PdSe₂ at 2.2 Å", "Pd₇Se₄ is chiral, and the search may have laid it in either hand"], "other_endings": ["in the same DFT with YPt₂ ending in Pt, Y at 1.0 Å, Pt₂ at 1.9 Å, Y at 2.9 Å (the cut goes through a plane of Pt₂, and leaves it partly filled, with Pt), which ranks 0.30 J/m² behind: contact potential +1.17 eV and work of separation 3.14 J/m², with a bare work function of 3.94 eV for YPt₂ and Se–Pt nearest across (its joined cell's furthest atom, of Pd, moved 2.05 Å; less sure, for a rearranged joined cell, a rearranged bare slab and the start of a reaction or of mixing)", "in the same DFT with Pd₇Se₄ ending in PdSe, Pd₂ at 0.6 Å, PdSe₂ at 1.3 Å, Pd₂ at 2.1 Å, which ranks 0.50 J/m² behind: contact potential +2.01 eV and work of separation 3.08 J/m², with a bare work function of 5.11 eV for Pd₇Se₄ and Se–Pt nearest across (its joined cell's furthest atom, of Pd, moved 1.70 Å; less sure, for a rearranged joined cell)"], "bonding": "shortest distance across 2.62 Å (Pd–Pt, the film's atom first); contacts within 1.17 times their covalent radii and 0.7 Å of both atoms' shortest: Pd–Pt 13.7 per nm² at 2.62–2.89 Å, Se–Y 10.3 per nm² at 2.78–3.14 Å, Se–Pt 1.7 per nm² at 2.79 Å, Pd–Y 18.9 per nm² at 2.80–3.32 Å", "structure": {"cell_A": [[5.397, 0.0, 0.0], [0.0, 10.794, 0.0], [0.0, 0.0, 40.32]], "symbols": "Pt Pt Y Pt Pt Y Pt Pt Y Pt Pt Y Pt Pt Y Pt Pt Y Pt Pt Y Pt Pt Y Pt Pt Y Pt Pt Y Pt Pt Y Pt Pt Y Pt Pt Y Pt Pt Y Se Pd Pd Pd Se Se Pd Pd Se Pd Pd Se Pd Pd Pd Se Se Pd Pd Se Pd Pd Se Pd Pd Pd Se Se Pd Pd Se Pd Pd Se Pd Pd Pd Se Se Pd Pd Se Pd Pd", "substrate_atoms": 42, "positions_from_the_learned_potential_A": [[0.0, 3.99, 7.33], [0.0, 1.44, 7.35], [2.7, 2.71, 7.9], [4.06, 10.79, 9.15], [1.34, 0.0, 9.15], [0.0, 2.7, 9.98], [2.7, 1.36, 10.99], [2.7, 4.05, 11.0], [0.0, 0.0, 11.94], [1.35, 2.7, 12.88], [4.05, 2.7, 12.88], [2.7, 0.0, 13.83], [0.04, 3.99, 14.78], [5.34, 1.3, 14.77], [2.69, 2.64, 15.74], [4.11, 10.75, 16.81], [1.41, 0.04, 16.62], [5.34, 2.9, 17.73], [2.64, 1.36, 18.61], [2.68, 3.98, 18.38], [5.35, 10.78, 19.6], [0.0, 9.39, 7.33], [0.0, 6.84, 7.35], [2.7, 8.11, 7.9], [4.06, 5.4, 9.15], [1.34, 5.4, 9.15], [0.0, 8.1, 9.98], [2.7, 6.76, 10.99], [2.7, 9.45, 11.0], [0.0, 5.4, 11.94], [1.35, 8.1, 12.88], [4.05, 8.1, 12.88], [2.7, 5.4, 13.83], [5.39, 9.4, 14.84], [5.38, 6.7, 14.7], [2.72, 8.15, 15.76], [4.07, 5.35, 16.58], [1.41, 5.46, 16.56], [0.01, 7.82, 17.8], [2.84, 6.77, 18.42], [2.5, 9.4, 18.6], [4.18, 5.3, 20.52], [2.49, 6.99, 32.99], [4.12, 5.26, 32.46], [0.45, 0.84, 32.1], [2.46, 9.21, 31.89], [5.1, 9.28, 32.07], [0.47, 3.46, 32.3], [0.66, 6.86, 31.44], [3.94, 2.5, 31.18], [2.39, 0.73, 30.64], [2.11, 4.59, 30.83], [4.23, 10.03, 29.88], [4.12, 6.03, 29.98], [2.41, 7.67, 29.52], [0.44, 1.44, 29.24], [4.07, 3.83, 28.71], [1.26, 3.8, 28.69], [0.63, 9.04, 28.64], [0.45, 6.18, 28.14], [2.31, 10.6, 27.88], [4.11, 1.42, 27.52], [4.04, 8.28, 27.46], [2.32, 2.88, 26.62], [2.25, 6.82, 26.56], [4.06, 5.2, 26.2], [0.52, 0.77, 25.94], [2.22, 9.22, 25.43], [5.05, 9.22, 25.4], [0.46, 3.81, 25.31], [0.51, 6.87, 24.86], [4.0, 2.31, 24.61], [2.22, 0.73, 24.15], [2.37, 4.87, 24.0], [3.99, 10.02, 23.31], [4.15, 6.36, 23.23], [2.3, 7.89, 22.95], [0.37, 1.21, 22.59], [5.29, 3.87, 22.84], [1.52, 5.21, 21.41], [0.58, 9.37, 21.98], [1.26, 7.54, 20.36], [2.57, 0.08, 21.12], [4.07, 2.22, 20.99], [3.99, 8.31, 20.59], [1.1, 2.89, 20.32]], "relaxed_positions_A": [[0.0, 3.99, 7.33], [0.0, 1.44, 7.35], [2.7, 2.71, 7.9], [4.06, 10.79, 9.15], [1.34, 0.0, 9.15], [0.0, 2.7, 9.98], [2.7, 1.36, 10.99], [2.7, 4.05, 11.0], [0.0, 0.0, 11.94], [1.35, 2.7, 12.88], [4.05, 2.7, 12.88], [2.7, 0.0, 13.83], [0.06, 3.98, 14.8], [5.35, 1.28, 14.77], [2.69, 2.62, 15.75], [4.09, 10.77, 16.8], [1.4, 0.04, 16.66], [5.32, 2.9, 17.73], [2.63, 1.38, 18.62], [2.67, 4.0, 18.42], [5.35, 10.74, 19.57], [0.0, 9.39, 7.33], [0.0, 6.84, 7.35], [2.7, 8.11, 7.9], [4.06, 5.4, 9.15], [1.34, 5.4, 9.15], [0.0, 8.1, 9.98], [2.7, 6.76, 10.99], [2.7, 9.45, 11.0], [0.0, 5.4, 11.94], [1.35, 8.1, 12.88], [4.05, 8.1, 12.88], [2.7, 5.4, 13.83], [5.39, 9.38, 14.87], [5.38, 6.67, 14.69], [2.72, 8.16, 15.77], [4.1, 5.34, 16.6], [1.44, 5.47, 16.57], [0.02, 7.8, 17.78], [2.87, 6.77, 18.44], [2.58, 9.39, 18.61], [4.12, 5.26, 20.6], [2.5, 7.04, 33.01], [4.13, 5.31, 32.48], [0.45, 0.89, 32.13], [2.47, 9.26, 31.91], [5.11, 9.33, 32.09], [0.47, 3.51, 32.33], [0.66, 6.91, 31.47], [3.95, 2.55, 31.2], [2.4, 0.78, 30.67], [2.11, 4.64, 30.86], [4.24, 10.08, 29.9], [4.13, 6.09, 30.01], [2.41, 7.73, 29.55], [0.45, 1.49, 29.27], [4.07, 3.88, 28.73], [1.26, 3.85, 28.72], [0.64, 9.09, 28.66], [0.46, 6.23, 28.17], [2.31, 10.65, 27.9], [4.12, 1.47, 27.54], [4.05, 8.33, 27.48], [2.32, 2.93, 26.65], [2.26, 6.87, 26.58], [4.06, 5.25, 26.23], [0.52, 0.82, 25.96], [2.23, 9.26, 25.43], [5.03, 9.26, 25.4], [0.44, 3.81, 25.35], [0.55, 6.88, 24.88], [4.01, 2.32, 24.6], [2.19, 0.77, 24.15], [2.37, 4.85, 24.11], [3.94, 10.06, 23.29], [4.12, 6.37, 23.3], [2.29, 7.89, 22.94], [0.34, 1.24, 22.55], [5.36, 3.92, 22.85], [1.44, 5.23, 21.34], [0.51, 9.34, 22.01], [1.27, 7.64, 20.31], [2.5, 0.05, 21.1], [4.01, 2.14, 20.92], [3.98, 8.25, 20.61], [1.04, 2.91, 20.29]], "largest_force_eV_per_A": 0.023}, "notes_on_the_results": {"warnings": ["The joined cell has rearranged, moving an atom of Y in YPt₂ by 1.7 Å and an atom of Pd in Pd₇Se₄ by 2.0 Å, and another search could end elsewhere.", "Alone, the slab of Pd₇Se₄ has rearranged, moving an atom of Pd by 2.2 Å. Its bare levels are that slab's, and the work is measured against it."]}, "run_times": ["structure search with the learned potential PET-MAD and D3 (86 atoms): 331 s on 16 vCPUs (Intel Xeon).", "r²SCAN+rVV10 relaxation of a slab in our DFT code, 7 runs (42 to 86 atoms): 56 to 397 s each on 16 vCPUs (Intel Xeon).", "r²SCAN+rVV10 single point of a slab in our DFT code, 7 runs (42 to 86 atoms): 81 to 353 s each on 16 vCPUs (Intel Xeon)."]}